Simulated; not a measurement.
{"formula": "Na2PrHoS4", "space_group": "P2/m", "property": "relaxed structure and formation energy", "method": {"name": "r²SCAN", "program": "our DFT code", "known_error": "On compounds of trivalent lanthanides with 4f in the core in our tests, it missed measured volumes by 1.5% and five formation enthalpies by 0.1 eV per atom on average. Its competing phases and elements may have used any of our builds. Put on one zero, their energies agreed within 0.13 meV per atom in nine of ten, but about one magnetic run in fifty ended in another state."}, "notes": ["A learned potential took the relaxation's first steps, and DFT finished it. No distortion of lower symmetry was looked for, except any that an order of spins or orbitals brings, so the crystal may be unstable against one.", "The hull is built from a list of measured and predicted phases of these elements, in the same method. Most of those were relaxed by a learned potential and then loosely by DFT, which in a few left the potential's cell as it was.", "A label such as Na1 counts that element's sites, in the structure's order.", "The formation energy is relative to bcc Na, double hcp Pr, hcp Ho (taken without spin, though weak 5d moments would lower that metal by about 20 meV per atom in r²SCAN with 4f frozen) and orthorhombic S₈.", "Our list of phases has no other structure of this formula, so none was compared.", "Pr and Ho are calculated as trivalent, with their 4f electrons held in the core, so those moments and levels are left out. Their PAW files are pslibrary's, regenerated with an added f projector that was set by agreement with VASP.", "Holding 4f in the core leaves false steps in formation energy from one lanthanide to the next. The energy above the hull mostly cancels these steps. A frozen 4f shell overstates the lanthanides' contraction. In our r²SCAN tests against measured cells, insulators' volumes were typically 2% too large with Pr or Nd and 1 to 2% too small with Dy to Tm, against 0.5% too large with Y, La or Lu.", "The gap in r²SCAN is usually too narrow, but the 4f levels that are left out, above all Pr's and Tb's, can really lie inside a wide gap, and make the real one narrower still."], "values": {"formation_energy_eV_per_atom": -2.096, "energy_above_hull_meV_per_atom": 11, "band_gap_eV": 2.54, "gap_is_direct": true, "least_direct_gap_eV": 2.54, "density_g_per_cm3": 4.21, "volume_Å3_per_atom": 23.65, "magnetic_order_without_4f_moments": "none", "dimensions_of_bonding": 3, "is_polar": false, "nearest_neighbours_Å": {"Ho–S": 2.75, "Pr–S": 2.85, "Na–S": 2.9}, "neighbours": {"Na1": "6 S (4 at 2.98 and 2 at 3.00 Å) [NaS₆ octahedron, angles 86 to 94°]", "Na2": "6 S at 2.90 Å [NaS₆ octahedron, angles 85 to 95°]", "Pr": "6 S (4 at 2.85 and 2 at 2.86 Å) [PrS₆ octahedron, angles 85 to 95°]", "Ho": "6 S (2 at 2.75 and 4 at 2.76 Å) [HoS₆ octahedron, angles 86 to 94°]", "S1": "1 Ho at 2.75 Å, 2 Pr at 2.85 Å and 3 Na (2 at 2.90 and 1 at 3.00 Å)", "S2": "2 Ho at 2.76 Å, 1 Pr at 2.86 Å and 3 Na (1 at 2.90 and 2 at 2.98 Å)"}, "lowest_mixture_of_other_formulas": [{"formula": "NaHoS2", "space_group": "R-3m", "share_of_atoms": 0.5, "formation_energy_eV_per_atom": -2.152, "structure_is_from": "the Materials Project"}, {"formula": "NaPrS2", "space_group": "R-3m", "share_of_atoms": 0.5, "formation_energy_eV_per_atom": -2.061, "structure_is_from": "the Materials Project"}], "energy_above_that_mixture_meV_per_atom": 11}, "structure": {"cell": {"a": 7.03, "b": 4.054, "c": 7.039, "beta": 109.44}, "sites": [["Na", "1a", 0, 0, 0], ["Na", "1e", 0.5, 0.5, 0], ["Pr", "1f", 0, 0.5, 0.5], ["Ho", "1g", 0.5, 0, 0.5], ["S", "2m", 0.2562, 0, 0.7345], ["S", "2n", 0.2673, 0.5, 0.2708]], "relaxed_in": "r²SCAN", "before_relaxation": {"source": "a calculated one from the Alexandria database", "space_group": "P2/m", "cell": {"a": 7.049, "b": 4.067, "c": 7.091, "beta": 109.32}, "sites": [["Na", "1a", 0, 0, 0], ["Na", "1e", 0.5, 0.5, 0], ["Pr", "1f", 0, 0.5, 0.5], ["Ho", "1g", 0.5, 0, 0.5], ["S", "2m", 0.2545, 0, 0.7323], ["S", "2n", 0.2673, 0.5, 0.2724]]}}, "notes_on_the_results": {"notes": ["Through its 6 S, Na1 shares edges with 6 Na, 4 Pr and 2 Ho, and corners with 6 Ho. Through its 6 S, Na2 shares edges with 6 Na, 2 Pr and 4 Ho, and corners with 6 Pr. Through its 6 S, Pr shares edges with 6 Na, 2 Pr and 4 Ho, and corners with 6 Na. Through its 6 S, Ho shares edges with 6 Na, 4 Pr and 2 Ho, and corners with 6 Na.", "No moments survive from a start with parallel spins.", "The band gap is direct, at Γ. The conduction bands are as low at the zone-boundary point k = (0.5, 0.5, −0.5), to within 0.01 eV. Here k is in the reciprocal axes of the conventional cell."]}, "run_times": {"relaxation_and_ground_state": ["The learned potential PET-OMat, first guess at the structure, which DFT may not use (8 atoms): 8 s on 4 vCPUs (AMD EPYC).", "Our DFT code, r²SCAN single point, 2 runs (8 atoms): 11 s (54 k-points, spin-polarised) and 18 s (224 k-points) on 4 vCPUs (Intel Xeon).", "Our DFT code, r²SCAN relaxation (8 atoms, 54 k-points, 6 steps): 22 s on 4 vCPUs (Intel Xeon).", "Our DFT code, r²SCAN single point with band energies, 2 runs (8 atoms, 54 k-points): 9 s (bands at 10 k-points) and 22 s (bands at 114 k-points) on 4 vCPUs (Intel Xeon).", "Together these used 6.0 vCPU-minutes."]}}